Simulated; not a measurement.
{"formula": "Bi10Mo3O24", "space_group": "C2", "property": "elastic stiffness", "method": {"name": "r²SCAN, from the stresses under strains of about 1% with the atoms relaxed, at 0 K", "program": "dft", "known_error": "In our tests of r²SCAN on semiconductors and insulators without moments, the bulk modulus was typically 6% from the measured one (167 crystals), and the shear modulus 4%, mostly too high (57)."}, "notes": ["The constants are the independent ones, in Voigt's notation, with x along a and y in the plane of a and b.", "The first three moduli are a polycrystal's, as Hill's means of Reuss's and Voigt's bounds, and they give the sound speeds and the Debye temperature. The hydrostatic bulk modulus is a single crystal's, in the limit of zero pressure. The minimum conductivity is Cahill's estimate of what vibrations alone would carry in the same solid fully disordered, at high temperature, and isn't the crystal's.", "An elastically stable crystal can still have unstable vibrations.", "The values leave out spin–orbit coupling.", "The remaining notes are on the crystal's structure and ground state.", "With spin–orbit coupling a gap in r²SCAN is usually too narrow, so it needn't be nearer the real one than the gap without."], "caution": "The crystal's structure or ground state is in some doubt; see the notes after the results.", "values": {"bulk_modulus_GPa": 61.9, "shear_modulus_GPa": 31.5, "young_modulus_GPa": 80.7, "poisson_ratio": 0.28, "elastically_stable": true, "elastic_constants_GPa": {"C11": 126, "C12": 36.5, "C13": 45.3, "C22": 104, "C23": 39.6, "C33": 88.9, "C44": 35.1, "C55": 30.2, "C66": 29.2, "C15": 10.2, "C25": -3.6, "C35": 1.6, "C46": 2.9}, "density_g_per_cm3": 7.87, "hydrostatic_bulk_modulus_GPa": 61.2, "bulk_modulus_bounds_GPa": [61.2, 62.5], "shear_modulus_bounds_GPa": [30.8, 32.1], "universal_anisotropy_index": 0.23, "bulk_over_shear_modulus": 1.97, "young_moduli_along_x_y_z_GPa": [96.8, 82.8, 65.2], "linear_compressibilities_along_x_y_z_per_TPa": [3.95, 5.61, 6.75], "longitudinal_sound_speed_km_per_s": 3.63, "transverse_sound_speed_km_per_s": 2.0, "mean_sound_speed_km_per_s": 2.23, "debye_temperature_K": 265, "minimum_lattice_thermal_conductivity_W_per_m_K": 0.68}, "structure": {"cell": {"a": 23.731, "b": 5.658, "c": 8.728, "beta": 95.89}, "sites": [["Bi", "4c", 0.0367, 0.0003, 0.3241], ["Bi", "4c", 0.0759, 0.5, 0.5908], ["Bi", "4c", 0.1483, 0.4789, 0.2475], ["Bi", "4c", 0.1929, 0.9183, 0.5457], ["Bi", "4c", 0.2396, 0.4765, 0.8127], ["Mo", "2a", 0, 0.5171, 0], ["Mo", "4c", 0.1265, 0.9575, 0.9251], ["O", "2b", 0, 0.2048, 0.5], ["O", "2b", 0, 0.7187, 0.5], ["O", "4c", 0.0101, 0.3475, 0.8353], ["O", "4c", 0.06, 0.6988, 0.0511], ["O", "4c", 0.0757, 0.8921, 0.7665], ["O", "4c", 0.1029, 0.2668, 0.4051], ["O", "4c", 0.1086, 0.1363, 0.0815], ["O", "4c", 0.1084, 0.7557, 0.4246], ["O", "4c", 0.171, 0.7154, 0.9891], ["O", "4c", 0.1756, 0.1389, 0.8372], ["O", "4c", 0.1756, 0.5725, 0.6438], ["O", "4c", 0.222, 0.7493, 0.3477], ["O", "4c", 0.2231, 0.2641, 0.3131]], "relaxed_in": "r²SCAN", "starting_structure": "a calculated one from the Materials Project"}, "ground_state": {"method": "r²SCAN", "program": "dft", "energy_above_hull_meV_per_atom": 0, "magnetic_order": "none"}, "notes_on_the_results": {"notes": ["The remaining notes are on the crystal's structure and ground state.", "The ground state's band edges weren't searched for again with spin–orbit coupling, so its gap with that may be too wide.", "Without spin–orbit coupling, a wide gap in r²SCAN of an oxide of Bi is typically within about 10% of the measured edge of absorption."]}, "run_times": {"this_property": ["r²SCAN relaxation in a fixed cell for the elastic constants, 9 runs (37 atoms, 36 k-points): from 50 s (4 steps) to 10 min (12 steps) on 16 vCPUs (AMD EPYC), summing to 54 min."]}}